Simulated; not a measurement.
{"formula": "Cs3NaAg2F9", "space_group": "P-3m1", "property": "electric field gradients and quadrupole couplings", "method": {"name": "r²SCAN", "program": "dft", "known_error": "In our tests on 74 crystals, none a known magnet or with a U, 83 quadrupole couplings lay typically 10% from the measured ones, but small ones can be far off, and in four salts with nearly degenerate d orbitals Fe's Mössbauer splittings were mostly 1.6 to 3 times too large."}, "notes": ["The gradients are for atoms at rest. Vzz is the tensor's principal value of largest size. A coupling is the size of eQVzz/h, for the isotope's tabulated quadrupole moment Q (Stone, IAEA, INDC(NDS)-0833, 2021). A site's number counts its element's sites in the structure's order.", "The remaining notes are on the crystal's structure and ground state.", "r²SCAN can choose the wrong magnetic order, or give one to a crystal that really has none."], "caution": "The crystal's structure or ground state is in some doubt; see the notes after the results.", "structure": {"cell": {"a": 6.242, "c": 7.651}, "sites": [["Cs", "1a", 0, 0, 0], ["Cs", "2d", "1/3", "2/3", 0.3447], ["Na", "1b", 0, 0, 0.5], ["Ag", "2d", "1/3", "2/3", 0.8397], ["F", "3e", 0.5, 0, 0], ["F", "6i", 0.1725, 0.8275, 0.6806]], "relaxed_in": "r²SCAN", "starting_structure": "a calculated one from the Alexandria database"}, "values": {"sites": {"Cs1": {"Vzz_1e21_V_per_m2": -3.9, "asymmetry": 0.34, "isotope": "133Cs", "quadrupole_coupling_size_MHz": 0.323, "highest_NQR_line_MHz": 0.068}, "Cs2": {"Vzz_1e21_V_per_m2": 2.0, "asymmetry": 0.56, "isotope": "133Cs", "quadrupole_coupling_size_MHz": 0.166, "highest_NQR_line_MHz": 0.034}, "Na": {"Vzz_1e21_V_per_m2": -0.53, "asymmetry": 0.32, "Vzz_axis": "towards a neighbouring F", "isotope": "23Na", "quadrupole_coupling_size_MHz": 1.33, "highest_NQR_line_MHz": 0.675}, "Ag": {"Vzz_1e21_V_per_m2": -11.1, "asymmetry": 0.07}, "F1": {"Vzz_1e21_V_per_m2": 19.3, "asymmetry": 0.01}, "F2": {"Vzz_1e21_V_per_m2": 14.3, "asymmetry": 0.01}}}, "ground_state": {"method": "r²SCAN", "program": "dft", "energy_above_hull_meV_per_atom": 16, "magnetic_order": "antiferromagnetic"}, "notes_on_the_results": {"notes": ["The gradients are those of the magnetic state, whose order, uneven filling of the orbitals or slight distortion can give a site a gradient or an asymmetry that the structure's symmetry forbids. Where it makes a site's atoms differ, the largest is given. Vzz runs from +17.6 to +19.3 at F1 and from +9.7 to +14.3 at F2. An NQR line leaves out the hyperfine field of that order, which would split it.", "The remaining notes are on the crystal's structure and ground state.", "In its magnetic order, a distortion strains the crystal by up to 1.6% and shifts atoms by up to 0.06 Å, which is averaged out in the structure that is given.", "Without a U, the gap in r²SCAN of a compound with moments on an open d shell can be several times too narrow."]}, "run_times": {"this_property": ["r²SCAN single point with electric field gradients (30 atoms, 72 k-points, spin-polarised): 2.1 min on 16 vCPUs (Intel Xeon)."]}}